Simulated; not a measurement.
{"formula": "CaSe", "space_group": "Fm-3m", "property": "the optical frequencies, with the atoms that move in each", "method": {"name": "lattice dynamics at Γ, starting from the crystal as relaxed in BEEF-vdW", "program": "VASP 6.6.1", "run_in": "BEEF-vdW", "as_run": ["VASP calculated the vibrations at Γ from displacements in BEEF-vdW, for the relaxed crystal."], "in_general": "The harmonic frequencies at the zone centre of the primitive cell are calculated in the ground state's own method and magnetic order, for a metal or an insulator. They leave out the longitudinal shift, anharmonicity and the rest of the zone, so they can't show that a crystal is stable. Against 15 or more crystals' measurements, r²SCAN's and HSE06's highest frequency was typically 2 or 3% off, more if soft. Our DFT code gives the force constants, or VASP the forces on displaced atoms, from which our own scripts take them. The scripts impose the crystal's symmetry and the acoustic sum rule, and find the modes."}, "notes": ["VASP calculated the vibrations at Γ from displacements in BEEF-vdW, for the relaxed crystal."], "values": {"lowest_optical_vibration_at_Γ_in_cm⁻¹": 160, "highest_vibration_at_Γ_without_the_longitudinal_shift_in_cm⁻¹": 160}, "structure": {"cell": {"a": 6.002}, "sites": [["Ca", "4a", 0, 0, 0], ["Se", "4b", 0.5, 0.5, 0.5]], "relaxed_in": "BEEF-vdW", "starting_structure": "a measured one from the Crystallography Open Database"}, "notes_on_the_results": {"notes": ["Optical vibrations at Γ in cm⁻¹: 160 (×3). Its kinetic energy is 66% Ca and 34% Se. In a polar crystal these are the transverse frequencies.", "Each element's frequency in cm⁻¹, if one of its atoms moved in every primitive cell, all in step, with the other atoms held, as a root mean square over sites and directions: Ca 131 and Se 93. The root mean square of all the frequencies at Γ, with the three acoustic ones as zero, is 113 cm⁻¹."]}, "run_times": {"this_calculation": ["VASP, BEEF-vdW forces in one displaced cell for Γ phonons, 2 runs (2 atoms, 6×6×6 k-mesh): 18 to 86 s each on 16 vCPUs."]}}